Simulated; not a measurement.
{"formula": "ZrPdIn2", "space_group": "Cmcm", "property": "relaxed structure and formation energy", "method": {"name": "r²SCAN", "program": "dft", "known_error": "On alloys and other crystals with few anions or none in our tests, it missed measured formation enthalpies by 0.05 eV per atom and volumes by 1.5% on average. Its competing phases and elements may have used any of our builds. Put on one zero, their energies agreed within 0.13 meV per atom in nine of ten, but about one magnetic run in fifty ended in another state."}, "notes": ["A learned potential took the relaxation's first steps, and DFT finished it. No distortion of lower symmetry was looked for, except any that an order of spins or orbitals brings, so the crystal may be unstable against one.", "The hull is built from a list of measured and predicted phases of these elements, in the same method. Most of those were relaxed by a learned potential and then loosely by DFT, which in a few left the potential's cell as it was.", "In our tests the cohesive energies of 22 transition metals missed by 0.4 eV per atom on average, and a compound carries its elements' errors in proportion.", "The states at the Fermi level are averaged over about 0.1 eV.", "The formation energy is relative to ω-Zr (lower in r²SCAN than its usual form), fcc Pd (ferromagnetic in r²SCAN, unlike the real metal; the moments lower that metal by about 10 meV per Pd atom) and tetragonal In.", "Our list of phases has no other structure of this formula, so none was compared."], "structure": {"cell": {"a": 4.424, "b": 10.48, "c": 7}, "sites": [["Zr", "4c", 0, 0.0731, 0.25], ["Pd", "4c", 0, 0.7985, 0.25], ["In", "8f", 0, 0.3675, 0.0422]], "relaxed_in": "r²SCAN", "before_relaxation": {"source": "a calculated one from the Alexandria database", "space_group": "Cmcm", "cell": {"a": 4.452, "b": 10.583, "c": 7.032}, "sites": [["Zr", "4c", 0, 0.0733, 0.25], ["Pd", "4c", 0, 0.7988, 0.25], ["In", "8f", 0, 0.3681, 0.0413]]}}, "values": {"formation_energy_eV_per_atom": -0.485, "energy_above_hull_meV_per_atom": 81, "cohesive_energy_eV_per_atom": 4.13, "band_gap_eV": 0.0, "states_at_fermi_level_per_eV_per_atom": 0.61, "unenhanced_sommerfeld_coefficient_mJ_per_K2_per_mol_of_atoms": 1.43, "density_g_per_cm3": 8.74, "volume_Å3_per_atom": 20.29, "magnetic_order": "none", "dimensions_of_bonding": 3, "is_polar": false, "nearest_neighbours_Å": {"Pd–In": 2.69, "Zr–Pd": 2.88}, "neighbours": {"Zr": "3 Pd (1 at 2.88 and 2 at 3.24 Å) and 10 In (4 at 3.08 and 6 at 3.41 Å)", "Pd": "6 In (2 at 2.69 and 4 at 2.74 Å) and 3 Zr (1 at 2.88 and 2 at 3.24 Å)", "In": "3 Pd (1 at 2.69 and 2 at 2.74 Å), 2 In at 2.84 and 2.91 Å and 5 Zr (2 at 3.08 and 3 at 3.41 Å) [2 more In at 3.36 Å]"}, "shortest_distances_of_other_pairs_Å": {"Zr–Zr": 3.82}, "lowest_mixture_of_other_formulas": [{"formula": "ZrPdIn", "space_group": "P-62c", "share_of_atoms": 0.45, "formation_energy_eV_per_atom": -0.683, "structure_is_from": "our own calculations"}, {"formula": "ZrIn2", "space_group": "I4_1/amd", "share_of_atoms": 0.3, "formation_energy_eV_per_atom": -0.4, "structure_is_from": "the Materials Project"}, {"formula": "Pd2In3", "space_group": "P-3m1", "share_of_atoms": 0.25, "formation_energy_eV_per_atom": -0.556, "structure_is_from": "the Materials Project"}], "energy_above_that_mixture_meV_per_atom": 81}, "notes_on_the_results": {"notes": ["No lower state came from starting with parallel or opposed spins. The first, coarse run had moments, which died in the relaxation."]}, "run_times": {"relaxation_and_ground_state": ["The learned potential PET-MAD, first guess at the structure, which DFT may not use (8 atoms): 19 s on 4 vCPUs (AMD EPYC).", "r²SCAN single point, 8 runs (8 atoms): from 11 s (72 k-points, spin-polarised) to 26 s (240 k-points, spin-polarised, light settings) on 4 vCPUs (Intel Xeon), summing to 2.4 min.", "r²SCAN single point, 4 runs (16 atoms, spin-polarised, light settings): from 18 s to 27 s (both of those: 150 k-points) on 16 vCPUs (Intel Xeon), summing to 84 s.", "r²SCAN relaxation, 3 runs (8 atoms, 5 steps): from 17 s (576 k-points) to 31 s (240 k-points, spin-polarised) on 16 vCPUs (Intel Xeon), summing to 75 s.", "r²SCAN single point with band energies (8 atoms, 300 k-points, bands at 244 k-points): 16 s on 16 vCPUs (Intel Xeon).", "Together these used 58 vCPU-minutes."]}}